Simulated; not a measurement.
{"formula": "Ta2AlC", "space_group": "R3m", "property": "electric field gradients and quadrupole couplings", "method": {"name": "r²SCAN", "program": "dft", "known_error": "In our tests on 74 crystals, 83 quadrupole couplings of various elements lay typically 10% from the measured ones, and within 25% four times in five, though small ones can be far off."}, "notes": ["The gradients are for atoms at rest. Vzz is the tensor's principal value of largest size. A coupling is the size of eQVzz/h, for the isotope's tabulated quadrupole moment Q (Stone, IAEA, INDC(NDS)-0833, 2021). A site's number counts its element's sites in the structure's order.", "Spin–orbit coupling is left out, which can move the gradients at and beside Ta. In our tests it moved some heavy elements' by next to nothing, and Bi's in Bi₂Se₃ by over half."], "caution": "Some of these results are doubtful; see the notes after them.", "structure": {"cell": {"a": 3.068, "c": 21.017}, "sites": [["Ta", "3a", 0, 0, 0], ["Ta", "3a", 0, 0, 0.2131], ["Al", "3a", 0, 0, 0.4389], ["C", "3a", 0, 0, 0.6069]], "relaxed_in": "r²SCAN", "starting_structure": "a calculated one from the Alexandria database"}, "values": {"sites": {"Ta1": {"Vzz_1e21_V_per_m2": 12.8, "asymmetry": 0.0, "isotope": "181Ta", "quadrupole_coupling_size_MHz": 978, "highest_NQR_line_MHz": 210}, "Ta2": {"Vzz_1e21_V_per_m2": 13.0, "asymmetry": 0.0, "isotope": "181Ta", "quadrupole_coupling_size_MHz": 997, "highest_NQR_line_MHz": 214}, "Al": {"Vzz_1e21_V_per_m2": -4.0, "asymmetry": 0.0, "Vzz_axis": "along c", "isotope": "27Al", "quadrupole_coupling_size_MHz": 14.2, "highest_NQR_line_MHz": 4.26}, "C": {"Vzz_1e21_V_per_m2": 0.25, "asymmetry": 0.0}}}, "ground_state": {"method": "r²SCAN", "program": "dft", "energy_above_hull_meV_per_atom": 17, "magnetic_order": "none"}, "notes_on_the_results": {"notes": ["By Löwdin's projections, Al's p orbital along the axis of Vzz holds 0.97 electrons, and the two across it 0.68 each on average. These counts move charge from anions to cations, so they compare only between sites with like neighbours, and to about 0.03 electron. In our tests such counts followed large changes of a gradient, but not always those of about 10%.", "At Ta1, Ta2 and C, a coarser mesh of k-points may change the gradient by up to a quarter, or by 0.04 × 10²¹ V/m² where it is small.", "The remaining notes are on the crystal's structure and ground state.", "Another structure of this formula, one from the Materials Project in space group P6_3/mmc, lies 12 meV per atom below the crystal."]}, "run_times": {"this_property": ["r²SCAN single point with electric field gradients (4 atoms, 21,168 k-points): 19 s on 16 vCPUs (AMD EPYC).", "r²SCAN single point with electric field gradients (4 atoms, 7,744 k-points): 36 s on 4 vCPUs (AMD EPYC).", "r²SCAN single point (4 atoms, 4,624 k-points): 31 s on 4 vCPUs (AMD EPYC).", "Together these used 9.5 vCPU-minutes."]}}